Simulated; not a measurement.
{"formula": "Sr4Al6MoO16", "space_group": "I-4m2", "property": "Seebeck coefficient against doping and temperature", "of": {"carriers": "electrons"}, "method": {"name": "Boltzmann equation at a constant relaxation time, on r²SCAN's bands with spin–orbit coupling", "program": "The DFT code and BoltzTraP2 26.3.1", "known_error": "In our only tests with gaps over 1 eV in r²SCAN, on three oxides and TiCoSb, whose gaps reach 2.2 eV, it fell short of all 14 measured coefficients, typically by a third."}, "notes": ["BoltzTraP2 interpolated the bands from 31 k-points that symmetry leaves distinct, and misses further points near the edges by about 1 meV.", "Each mass is that of one parabolic band with as many electrons and the same conductivity or Seebeck coefficient.", "The values without an axis are for grains of all orientations side by side.", "While one sign of carrier conducts, the coefficient depends on how the relaxation time changes with energy, and not on its length. The second set of values has scattering in proportion to the density of states, which in doped crystals missed measurements by more, nearly always falling short, and sometimes had the wrong sign.", "The highest power factor is sought among the dopings of 10¹⁷ to 10²¹ per cm³ that give the coefficient the carriers' own sign, and leave the Fermi level within 0.5 eV of the gap.", "Doping only moves the Fermi level in the static crystal's bands, which is crude at 10²¹ per cm³. Phonon drag and polarons are left out, and whether the crystal can be so doped or so heated isn't calculated.", "The remaining notes are on the crystal's structure and ground state.", "In a wide-gap oxide of Ti, V, Nb, Ta, Mo or W, the gap in r²SCAN is typically 0 to 15% below the measured edge of absorption, by our tests."], "caution": "Some of these results are doubtful; see the notes after them.", "structure": {"cell": {"a": 9.409, "c": 9.595}, "sites": [["Sr", "8g", 0.2416, 0.2416, 0], ["Al", "2a", 0, 0, 0], ["Al", "2b", 0, 0, 0.5], ["Al", "8i", 0.2481, 0, 0.254], ["Mo", "2c", 0, 0.5, 0.25], ["O", "8h", 0.3388, 0.8388, 0.25], ["O", "8i", 0.1536, 0, 0.0988], ["O", "8i", 0.1641, 0, 0.4155], ["O", "8i", 0.347, 0, 0.858]], "relaxed_in": "r²SCAN", "starting_structure": "a calculated one from the Materials Project"}, "values": {"net_doping_per_cm3": [1e+18, 1e+19, 1e+20, 1e+21], "seebeck_coefficient_microvolt_per_K": {"300 K": [-693, -495, -298, -101], "600 K": [-728, -529, -330, -121], "900 K": [-744, -546, -346, -139]}, "seebeck_coefficient_with_scattering_by_density_of_states_microvolt_per_K": {"300 K": [-636, -438, -245, -85], "600 K": [-725, -527, -330, -141], "900 K": [-812, -615, -419, -241]}, "seebeck_coefficient_by_axis_microvolt_per_K": {"a": {"300 K": [-700, -502, -305, -109], "600 K": [-733, -534, -335, -126], "900 K": [-748, -550, -351, -143]}, "c": {"300 K": [-683, -485, -287, -88], "600 K": [-719, -520, -321, -112], "900 K": [-736, -538, -339, -131]}}, "conductivity_over_relaxation_time_1e18_per_ohm_m_s": {"300 K": [0.0036, 0.036, 0.35, 2.7], "600 K": [0.0021, 0.021, 0.21, 1.7], "900 K": [0.0014, 0.014, 0.14, 1.2]}, "conductivity_over_relaxation_time_by_axis_1e18_per_ohm_m_s": {"a": {"300 K": [0.0033, 0.033, 0.32, 2.6], "600 K": [0.002, 0.02, 0.2, 1.6], "900 K": [0.0014, 0.014, 0.14, 1.2]}, "c": {"300 K": [0.0043, 0.043, 0.41, 3.0], "600 K": [0.0023, 0.023, 0.22, 1.7], "900 K": [0.0015, 0.015, 0.14, 1.2]}}, "fermi_level_above_the_conduction_band_bottom_eV": {"300 K": [-0.15, -0.09, -0.03, 0.04], "600 K": [-0.36, -0.24, -0.12, 0.01], "900 K": [-0.58, -0.4, -0.22, -0.03]}, "conductivity_mass_in_electron_masses": {"300 K": [7.7, 7.7, 8.0, 10], "600 K": [13, 13, 14, 17], "900 K": [20, 20, 20, 24]}, "seebeck_mass_in_electron_masses": {"300 K": [4.7, 4.7, 4.6, 3.6], "600 K": [3.1, 3.1, 3.0, 2.3], "900 K": [2.3, 2.3, 2.3, 1.8]}, "highest_power_factor_over_relaxation_time_1e10_W_per_m_K2_s": {"300 K": 4.2, "600 K": 3.3, "900 K": 2.7}, "doping_at_that_power_factor_per_cm3": {"300 K": 4e+20, "600 K": 4e+20, "900 K": 5e+20}, "seebeck_coefficient_at_that_power_factor_microvolt_per_K": {"300 K": -187, "600 K": -201, "900 K": -204}, "gap_of_these_bands_eV": 3.93}, "ground_state": {"method": "r²SCAN", "program": "dft", "energy_above_hull_meV_per_atom": 9, "magnetic_order": "none"}, "notes_on_the_results": {"notes": ["The electrons are so heavy that they may hop rather than move in bands, which the calculation assumes.", "The bands have a gap of 3.93 eV, against a gap of 3.93 eV without spin–orbit coupling.", "Within 0.3 eV of their bottom, the conduction bands have minima at Γ (one valley) and at Γ (one valley, 0.20 eV higher)."]}, "run_times": {"this_property": ["r²SCAN+SOC single point with band energies, 2 runs (27 atoms, 3×3×3 k-mesh): 35 s (bands at 18 k-points) and 60 s (bands at 41 k-points) on 16 vCPUs.", "BoltzTraP2, band interpolation and Boltzmann transport (27 atoms, 32 bands, 31 irreducible k-points): 6 s on 4 vCPUs (Intel Xeon).", "BoltzTraP2, band interpolation and search for valleys (27 atoms, 32 bands, 31 irreducible k-points): 3 s on 4 vCPUs (AMD EPYC).", "Together these used 26 vCPU-minutes."]}}